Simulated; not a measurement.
{"formula": "Mg3V2Si4O14", "space_group": "C2/c", "property": "band gap", "method": {"name": "HSE06, without phonons or spin–orbit coupling", "program": "dft", "known_error": "In our tests on seven magnetic oxides of Ti or V, HSE06's gap was 0.9 to 2.2 eV wider than the measured one."}, "notes": ["Excitations within a partly filled d shell can absorb light far below this gap.", "Coordinates of k are in the reciprocal axes of the conventional cell.", "The remaining notes are on the crystal's structure and ground state.", "r²SCAN+U can choose the wrong magnetic order, or give one to a crystal that really has none."], "caution": "The crystal's structure or ground state is in some doubt; see the notes after the results.", "values": {"band_gap_eV": 3.06, "gap_type": "direct", "valence_top_at": "zone-boundary point k = (1, 0, 0)", "conduction_bottom_at": "zone-boundary point k = (1, 0, 0)", "least_direct_gap_eV": 3.06, "sizes_of_the_largest_moments_within_atomic_spheres_μB": {"V": 1.5}}, "structure": {"cell": {"a": 16.632, "b": 7.571, "c": 9.795, "beta": 123.67}, "sites": [["Mg", "4e", 0, 0.3937, 0.25], ["Mg", "8f", 0.1737, 0.0975, 0.3967], ["V", "4a", 0, 0, 0], ["V", "4e", 0, 0.8055, 0.25], ["Si", "8f", 0.1194, 0.3584, 0.1016], ["Si", "8f", 0.1824, 0.2802, 0.7073], ["O", "8f", 0.0483, 0.412, 0.9125], ["O", "8f", 0.0703, 0.2268, 0.1709], ["O", "8f", 0.0804, 0.0362, 0.9206], ["O", "8f", 0.1022, 0.1434, 0.6894], ["O", "8f", 0.1549, 0.4781, 0.7338], ["O", "8f", 0.1996, 0.2892, 0.5611], ["O", "8f", 0.2179, 0.2812, 0.1248]], "relaxed_in": "r²SCAN+U (U = 1 eV on V)", "starting_structure": "a calculated one from the Materials Project"}, "ground_state": {"method": "r²SCAN+U", "program": "dft", "energy_above_hull_meV_per_atom": 92, "band_gap_eV": 1.43, "magnetic_order": "ferromagnetic", "kind_of_order_is_decided_in_this_method": false}, "notes_on_the_results": {"notes": ["Both edges belong to the majority spin.", "The remaining notes are on the crystal's structure and ground state.", "The magnetic order is undecided, since the lowest states are too close to rank with confidence."]}, "run_times": {"this_property": ["HSE06 single point with band energies (46 atoms, 16 k-points, bands at 3 k-points, spin-polarised): 2.0 min on 32 vCPUs (Intel Xeon)."]}}